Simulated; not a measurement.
{"film": "amorphous In–Zn oxide (In:Zn = 1:2)", "defect": "one added H", "series": "Added H atoms in amorphous In–Zn oxide (In:Zn = 1:2), from site to site", "method": "Plane-wave PAW DFT in our DFT code, at the one k-point (¼, ¼, ¼) and at the film's own fixed lattice. r²SCAN found the structures, with the middle of a smooth cutoff at 330 eV in the searches and then at 540 eV. HSE06, DD-PBE0 and HISS are single points at those structures, at 510 eV. DD-PBE0 has 1/ε∞ = 0.249 of exact exchange, by the film's calculated ε∞, and HISS is a double range-separated hybrid. An even number of electrons was relaxed without spin, and then tested for a lower magnetic state in r²SCAN, but in the hybrids only at saddles with a narrow gap. \"HSE06, relaxed\" is no single point, but has each structure converged again in HSE06. At each charge DFT relaxed starting structures about the site, and for a full shell that stayed there a learned potential proposed more. The lowest form at the site was taken, which needn't be the lowest in the cell. Where hops were searched, it then settled, step by step, into any lower minimum that it reaches with its electrons kept, either over less than 0.2 eV or, if that minimum is no hop away, by a way no higher than its lowest hop. Values are for the settled form unless they say otherwise. H was searched throughout one sphere, of radius 3.5 Å about an O, so its forms lie at different places. At +1 it's a hydroxyl. At −1 it was searched as H⁻ on metal, and separately as a hydroxyl beside two electrons that metals trap within 4.2 Å of the H, and a level takes the lower of those in each method unless it says otherwise. That second search mostly began by drawing two metals together as the O between them made way. It had no learned potential, hops or settling, so how fast its form arises is unknown, and charge 0 wasn't started from it. A hop moves an O or H by over 1.5 Å to another site, or changes what an H is bonded to. It keeps any trapped electrons at every minimum and saddle on its way, and in r²SCAN has a barrier back of at least 0.15 eV. Its barrier is r²SCAN's highest saddle over the start, with no zero-point energy or correction for images. Where it has several, those within 0.1 eV of that one were tested too, and some lower ones, as where its prefactor is large. Its rate adds the waiting time over any of them that lengthens the wait by a quarter or more in some method. An untested one may still be the slowest. A rate is along that one way, and counts no time in any minimum but the start. A hop's end may fall further. A single hop may be undone, so these aren't the activation energies of diffusion. Climbing-image nudged elastic bands (NEBs) ran towards the likeliest neighbouring minima. A saddle was sought at each hump, and any that converged was relaxed down both sides, until saddles, or NEBs with no hump, joined the two ends, or a few rounds had run. The lowest hops found are given, with each sort of end in turn. Rates are from harmonic transition-state theory with quantum modes and no thermal expansion, times Skodje and Truhlar's tunnelling factor for a parabolic barrier. A prefactor is one saddle's rate divided by exp(−barrier/kT), so it includes the zero-point energy, which the barrier leaves out. Every method's rate has r²SCAN's prefactor, in which any other mode within 15 cm⁻¹ of zero counts as 15. The modes are the whole cell's, at the lower cutoff. Structures and charges are r²SCAN's. In, Ga and Zn count as bonded to O within 2.65, 2.35 and 2.5 Å, and to H within 2.45, 2.2 and 2.25. A bond to O is broken or made if it passes that by 0.15 Å on both sides. Coordinates are in Å from the O, the vacant site, the H or the middle of two H.", "film's_making": "The film is modelled by 7 cubic, periodic and stoichiometric cells of 156 atoms, with no surface and no hydrogen of their own. A learned potential cooled each from a melt, at 10 K/ps from 1,900 to 700 K, at no pressure. 1 more of this film's cells was dropped for beginning to crystallise. r²SCAN relaxed the cells to zero pressure, though a cube keeps a shear stress of about 1 GPa, and aged them: it put a vacancy (neutral, and +2) or a proton at each O, or a hydride beside each metal atom, relaxed, undid that and relaxed again, and kept any form that was over 0.04 eV lower with no O–O or metal–metal bond. A wider search can still find lower ones. A sputtered or ALD film isn't made so, and its structure may differ.", "known_errors": "At 34 sites r²SCAN's search was repeated with twice the effort and another seed. Of their 50 lowest barriers, 37 stayed within 0.05 eV. The rest moved by a median of 24%, and three several-fold, mostly as the defect began in another form. At the full cutoff and with opposite finite differences, 12 hops' r²SCAN prefactors moved by 0.08 of a decade (root mean square; 20%), but the harmonic approximation itself wasn't tested. Converged again in cells eight times as large, in r²SCAN at the lower cutoff, 61 barriers moved by 0.10 eV (root mean square; 12% of their mean), and most where the defect rearranges the film widely. Nine more had saddles whose filled level lay over r²SCAN's conduction edge or within 0.3 eV of it, and at least four of those ionised. Even with their electrons kept at the defect, the nine fell by 25% on average (17% in HSE06 at those structures), and two by over 75%. At the same structures, 31 r²SCAN barriers differed in VASP by 0.05 eV (root mean square; 6%). Against the RPA at the same structures, 36 barriers of defects with H were on average 12% lower in r²SCAN, and 7 to 8% in HSE06 and DD-PBE0, while HISS's scattered by 12%. For 24 of bare vacancies, the root mean square difference was 5% in HSE06 and DD-PBE0, 10% in r²SCAN and 14% in HISS. ", "lab_check": "We found no measurement of single hops in a film, or of H⁻'s, so only H⁺'s long-range diffusion was tested. For H⁺ in crystalline In₂O₃, HSE06's diffusivity at 450 °C was 6 times the measured one, within our bar of 30 times, but its activation energy was 44% (0.21 eV) too high, which misses our bar of 25%. In amorphous InGaZnO₄, HSE06's diffusivity (a geometric mean of eight cells) was off from four measured ones by a factor of 12 (from the logarithms' root mean square), within the bar of 30, being about 12 times too low at 100 °C and 19 times too high at 400. Its activation energy was 54% (0.44 eV) over the slope through those four, which misses the bar of 25%, and the other methods' were 46 to 68% over. The search was widened after the first comparison, in which HSE06 had a factor of 14 and 61%. The four are from one study, by way of a later paper's figure, of films rich in H whose ratio we took to be 1:1:1, and don't lie on one line: deuterium's slope up to 200 °C is 0.89 eV, and H's from 300 °C is 1.29. In crystalline ZnO, where we set no bar as measured slopes disagree, HSE06's diffusivity at 300 °C was about 85 times two measured ones, which traps may lower. Models of films' anneals and transistors' drift that were built on like calculations have missed their tests against measurements.", "cell": {"atoms": "In24 Zn48 O84", "side_Å": 12.44, "film's_density_g/cm³": 6.17}, "site": "cell 3, site 97, an O that was chosen at random, apart from its cell's others", "charges": [{"charge": "+1", "start": {"hydrogen_is": "a hydroxyl", "hydrogen": [{"nearest_O_Å": 1.03, "next_O_Å": 1.5, "between_those_O_Å": 2.53, "nearest_O's_metals": "Zn at 2.01 Å (5 O), In at 2.35 Å (6 O), In at 2.36 Å (5 O)", "Bader_charge_e": 0.62}]}, "search": "45 relaxations at neighbouring places, 73 NEBs and 81 saddles", "hops": [{"hop": "the proton moves to another O", "saddles_on_the_way": 1, "H_moves_Å": [1.16], "film's_change": {"furthest_move": "Zn by 0.97 Å", "move_over_0.5_Å": "1 Zn and 1 O", "bonds_broken": "1 In–O and 1 Zn–O", "bonds_made": "3 Zn–O"}, "saddle": {"its_unstable_mode_moves_most": "Zn", "hydrogen": [{"nearest_O_Å": 1.008, "next_O_Å": 1.61, "between_those_O_Å": 2.56, "nearest_O's_metals": "Zn at 1.95 Å (4 O), Zn at 1.97 Å (3 O), In at 2.39 Å (6 O)", "Bader_charge_e": 0.62}], "atoms_within_3.5_Å_of_the_moving_H_xyz": "H 0.00 0.00 0.00; O -0.98 0.09 0.22; O 1.34 0.34 -0.83; Zn -1.03 1.33 -1.31; Zn -1.82 -1.66 0.46; In 2.34 0.32 1.22; Zn 1.61 -1.40 -1.72; O 0.90 1.48 2.23; In -1.23 1.84 1.82; O 1.51 -2.66 0.26; O -1.51 2.72 -0.08; O -1.01 -2.67 1.94; O 1.59 -1.00 2.92", "imaginary_wavenumber_cm⁻¹": 72}, "end": {"hydrogen_is": "a hydroxyl", "hydrogen": [{"nearest_O_Å": 0.969, "next_O_Å": 2.25, "between_those_O_Å": 2.75, "nearest_O's_metals": "Zn at 1.95 Å (4 O), Zn at 2.08 Å (4 O), In at 2.33 Å (6 O)", "Bader_charge_e": 0.58}]}, "end_over_the_start_eV": {"r²SCAN": 0.33, "HSE06": 0.29, "DD-PBE0": 0.29, "HISS": 0.28, "HSE06, relaxed": 0.28}, "barrier_eV": {"r²SCAN": 0.52, "HSE06": 0.52, "DD-PBE0": 0.52, "HISS": 0.58, "HSE06, relaxed": 0.52}, "barrier's_range_across_methods": {"eV": 0.07, "percent_of_their_mean": 13}, "zero-point_change_eV": -0.02, "rates": {"100 °C": {"prefactor_THz": 4.1, "log10_of_the_rate_per_second": {"r²SCAN": 5.7, "HSE06": 5.6, "DD-PBE0": 5.6, "HISS": 4.7, "HSE06, relaxed": 5.5}, "range_in_decades": 0.9, "H's_rate_over_D's": 0.9}, "250 °C": {"prefactor_THz": 4.2, "log10_of_the_rate_per_second": {"r²SCAN": 7.7, "HSE06": 7.6, "DD-PBE0": 7.6, "HISS": 7.0, "HSE06, relaxed": 7.6}, "range_in_decades": 0.6, "H's_rate_over_D's": 0.9}, "400 °C": {"prefactor_THz": 4.3, "log10_of_the_rate_per_second": {"r²SCAN": 8.8, "HSE06": 8.8, "DD-PBE0": 8.7, "HISS": 8.3, "HSE06, relaxed": 8.7}, "range_in_decades": 0.5, "H's_rate_over_D's": 0.9}}}, {"hop": "the proton moves to another O", "saddles_on_the_way": 3, "at_the_highest": "H turns on its O", "H_moves_Å": [2.31], "film's_change": {"furthest_move": "O by 1.42 Å", "move_over_0.5_Å": "4 O, 1 In and 2 Zn", "bonds_broken": "3 In–O and 3 Zn–O", "bonds_made": "3 In–O and 3 Zn–O"}, "saddle": {"its_unstable_mode_moves_most": "H", "hydrogen": [{"nearest_O_Å": 0.965, "next_O_Å": 2.27, "between_those_O_Å": 2.75, "nearest_O's_metals": "Zn at 1.99 Å (4 O), Zn at 2.15 Å (4 O), In at 2.28 Å (5 O)", "Bader_charge_e": 0.56}], "atoms_within_3.5_Å_of_the_moving_H_xyz": "H 0.00 0.00 0.00; O 0.05 -0.05 -0.96; O -2.14 -0.38 0.67; Zn -1.98 0.65 -0.92; Zn 0.53 -1.82 -1.72; In 1.56 -0.33 2.05; O -0.02 0.91 2.56; O 2.57 0.73 0.52; In 0.45 1.16 -2.85; Zn 1.77 2.60 0.18; In -2.19 1.21 2.09; O 0.41 -3.20 0.72; O -2.59 2.18 0.20; Zn 3.28 -0.60 -0.72; O -1.64 1.27 -2.73", "imaginary_wavenumber_cm⁻¹": 248}, "end": {"hydrogen_is": "a hydroxyl", "hydrogen": [{"nearest_O_Å": 1.015, "next_O_Å": 1.52, "between_those_O_Å": 2.49, "nearest_O's_metals": "Zn at 2.03 Å (4 O), Zn at 2.15 Å (5 O), In at 2.39 Å (6 O), In at 2.52 Å (7 O)", "Bader_charge_e": 0.62}]}, "end_over_the_start_eV": {"r²SCAN": 0.66, "HSE06": 0.66, "DD-PBE0": 0.66, "HISS": 0.78}, "barrier_eV": {"r²SCAN": 0.84, "HSE06": 0.8, "DD-PBE0": 0.8, "HISS": 0.75, "HSE06, relaxed": 0.8}, "barrier's_range_across_methods": {"eV": 0.09, "percent_of_their_mean": 11}, "zero-point_change_eV": 0.0, "other_saddles_that_slow_it": [{"over_r²SCAN's_highest_eV": {"r²SCAN": -0.07, "HSE06": -0.05, "DD-PBE0": -0.05, "HISS": 0.05}, "imaginary_wavenumber_cm⁻¹": 62, "zero-point_change_eV": -0.01, "prefactor_THz": {"100 °C": 9.4, "250 °C": 10.0, "400 °C": 11.0}}], "rates": {"100 °C": {"prefactor_THz": 19.0, "log10_of_the_rate_per_second": {"r²SCAN": 1.9, "HSE06": 2.3, "DD-PBE0": 2.3, "HISS": 2.1, "HSE06, relaxed": 2.3}, "range_in_decades": 0.4, "H's_rate_over_D's": 1.0}, "250 °C": {"prefactor_THz": 25.0, "log10_of_the_rate_per_second": {"r²SCAN": 5.2, "HSE06": 5.4, "DD-PBE0": 5.4, "HISS": 5.3, "HSE06, relaxed": 5.5}, "range_in_decades": 0.3, "H's_rate_over_D's": 1.0}, "400 °C": {"prefactor_THz": 30.0, "log10_of_the_rate_per_second": {"r²SCAN": 7.0, "HSE06": 7.2, "DD-PBE0": 7.2, "HISS": 7.0, "HSE06, relaxed": 7.2}, "range_in_decades": 0.2, "H's_rate_over_D's": 1.0}}, "notes": ["At the end, relaxing in HSE06 led to another structure, with a move of 0.8 Å, so that has no value.", "In HISS there is little or no barrier back, so the end wouldn't last.", "Its rates, and H's over D's (in r²SCAN), count the other saddle given too, while the barrier and the prefactor beside them are those of r²SCAN's highest alone. A height over it is from single points at both saddles, as the search left them, with spin tested only at a narrow gap. Relaxed HSE06 takes HSE06's."]}, {"hop": "the proton moves to another O", "saddles_on_the_way": 2, "H_moves_Å": [2.18], "film's_change": {"furthest_move": "O by 1.30 Å", "move_over_0.5_Å": "7 O, 2 Zn and 1 In", "bonds_broken": "1 In–O and 4 Zn–O", "bonds_made": "2 In–O and 3 Zn–O"}, "saddle": {"its_unstable_mode_moves_most": "H", "hydrogen": [{"nearest_O_Å": 1.215, "next_O_Å": 1.26, "between_those_O_Å": 2.45, "nearest_O's_metals": "Zn at 1.96 Å (4 O), Zn at 1.96 Å (4 O), In at 2.18 Å (6 O)", "Bader_charge_e": 0.6}], "atoms_within_3.5_Å_of_the_moving_H_xyz": "H 0.00 0.00 0.00; O 0.33 -1.11 0.38; O -0.01 1.18 -0.45; Zn 0.55 0.40 -2.16; In 1.19 1.68 1.30; Zn 2.26 -1.12 0.04; Zn -0.27 -2.48 -0.88; O -0.57 -1.24 -2.44; In 0.11 -1.57 2.50; Zn -2.92 -0.08 0.57; O 2.43 -0.21 -1.83; O 2.68 0.16 1.44; O 0.47 0.48 3.02; O -2.13 -1.17 2.03; O -2.60 1.76 0.46; Zn -1.68 2.55 -0.98", "imaginary_wavenumber_cm⁻¹": 989}, "end": {"hydrogen_is": "a hydroxyl", "hydrogen": [{"nearest_O_Å": 0.988, "next_O_Å": 1.89, "between_those_O_Å": 2.82, "nearest_O's_metals": "Zn at 2.00 Å (4 O), Zn at 2.00 Å (4 O), In at 2.23 Å (6 O)", "Bader_charge_e": 0.6}]}, "end_over_the_start_eV": {"r²SCAN": 0.77, "HSE06": 0.76, "DD-PBE0": 0.76, "HISS": 0.76, "HSE06, relaxed": 0.77}, "barrier_eV": {"r²SCAN": 0.97, "HSE06": 0.97, "DD-PBE0": 0.97, "HISS": 1.01, "HSE06, relaxed": 0.98}, "barrier's_range_across_methods": {"eV": 0.04, "percent_of_their_mean": 4}, "zero-point_change_eV": -0.11, "rates": {"100 °C": {"prefactor_THz": 450.0, "log10_of_the_rate_per_second": {"r²SCAN": 1.6, "HSE06": 1.5, "DD-PBE0": 1.5, "HISS": 1.0, "HSE06, relaxed": 1.5}, "range_in_decades": 0.5, "H's_rate_over_D's": 3.4}, "250 °C": {"prefactor_THz": 170.0, "log10_of_the_rate_per_second": {"r²SCAN": 4.9, "HSE06": 4.9, "DD-PBE0": 4.9, "HISS": 4.5, "HSE06, relaxed": 4.8}, "range_in_decades": 0.4, "H's_rate_over_D's": 2.4}, "400 °C": {"prefactor_THz": 100.0, "log10_of_the_rate_per_second": {"r²SCAN": 6.8, "HSE06": 6.8, "DD-PBE0": 6.7, "HISS": 6.5, "HSE06, relaxed": 6.7}, "range_in_decades": 0.3, "H's_rate_over_D's": 2.0}}}], "notes": ["It also shifts to and from a neighbouring place, over less than 0.2 eV and with too low a barrier back to count as a hop.", "The search ended while the defect was still finding lower forms, so few of this one's hops were tried."]}, {"charge": "−1", "start": {"hydrogen_is": "H on metal", "hydrogen": [{"nearest_O_Å": 2.415, "its_metals": "Zn at 1.65 Å (4 O), Zn at 1.81 Å (4 O)", "Bader_charge_e": -0.44}]}, "search": "22 relaxations at neighbouring places, 13 NEBs and 19 saddles", "ionising": "It can give electrons to the conduction band, as it becomes a hydroxyl. In r²SCAN the lowest such way found has its top 1.19 eV over the start. That is only an upper bound, and has no rate, since the band lies well over its true edge at this k-point.", "hops": [{"hop": "H moves among the metals", "saddles_on_the_way": 2, "H_moves_Å": [2.91], "film's_change": {"furthest_move": "O by 0.99 Å", "move_over_0.5_Å": "1 O", "bonds_broken": "1 Zn–O", "bonds_made": "1 Zn–O"}, "saddle": {"its_unstable_mode_moves_most": "H", "hydrogen": [{"nearest_O_Å": 2.532, "its_metals": "Zn at 1.93 Å (4 O)", "Bader_charge_e": -0.49}], "atoms_within_3.5_Å_of_the_moving_H_xyz": "H 0.00 0.00 0.00; Zn -1.01 -1.57 -0.50; Zn 1.96 -1.16 0.87; O 0.91 -2.33 -0.38; O -2.26 -0.93 0.83; Zn -0.44 2.55 0.23; In 1.43 -1.12 -2.01; O -1.81 1.81 -0.94; In -1.14 -0.17 2.49; O 2.67 -0.03 -0.65; O 0.79 -1.32 2.40; O 0.76 0.75 -2.66; Zn -1.13 0.93 -2.52; O -0.97 1.92 2.12; Zn 2.10 1.75 -1.35; O -1.76 -0.97 -2.33; Zn -3.10 0.57 -0.11", "imaginary_wavenumber_cm⁻¹": 170}, "end": {"hydrogen_is": "H on metal", "hydrogen": [{"nearest_O_Å": 2.624, "its_metals": "Zn at 1.62 Å (3 O), In at 1.94 Å (5 O)", "Bader_charge_e": -0.44}]}, "end_over_the_start_eV": {"r²SCAN": 0.8, "HSE06": 0.86, "DD-PBE0": 0.86, "HISS": 0.87, "HSE06, relaxed": 0.85}, "barrier_eV": {"r²SCAN": 1.04, "HSE06": 1.07, "DD-PBE0": 1.08, "HISS": 1.2, "HSE06, relaxed": 1.08}, "barrier's_range_across_methods": {"eV": 0.17, "percent_of_their_mean": 15}, "zero-point_change_eV": -0.08, "rates": {"100 °C": {"prefactor_THz": 62.0, "log10_of_the_rate_per_second": {"r²SCAN": -0.2, "HSE06": -0.7, "DD-PBE0": -0.8, "HISS": -2.5, "HSE06, relaxed": -0.7}, "range_in_decades": 2.3, "H's_rate_over_D's": 1.7}, "250 °C": {"prefactor_THz": 39.0, "log10_of_the_rate_per_second": {"r²SCAN": 3.6, "HSE06": 3.2, "DD-PBE0": 3.2, "HISS": 2.0, "HSE06, relaxed": 3.2}, "range_in_decades": 1.6, "H's_rate_over_D's": 1.4}, "400 °C": {"prefactor_THz": 31.0, "log10_of_the_rate_per_second": {"r²SCAN": 5.7, "HSE06": 5.5, "DD-PBE0": 5.4, "HISS": 4.5, "HSE06, relaxed": 5.4}, "range_in_decades": 1.2, "H's_rate_over_D's": 1.3}}}, {"hop": "from H on metal to a hydroxyl", "saddles_on_the_way": 1, "H_moves_Å": [0.97], "film's_change": {"furthest_move": "O by 2.07 Å", "move_over_0.5_Å": "2 O", "bonds_broken": "2 In–O and 1 Zn–O", "bonds_made": "2 Zn–O"}, "saddle": {"its_unstable_mode_moves_most": "O", "hydrogen": [{"nearest_O_Å": 1.279, "next_O_Å": 2.69, "between_those_O_Å": 3.27, "nearest_O's_metals": "Zn at 1.98 Å (4 O), Zn at 2.10 Å (4 O), In at 2.34 Å (5 O), In at 2.34 Å (5 O)", "Bader_charge_e": 0.06}], "moving_O's_metals": "Zn at 1.98 Å (4 O), Zn at 2.10 Å (4 O), In at 2.34 Å (5 O), In at 2.34 Å (5 O)", "atoms_within_3.5_Å_of_the_moving_O_xyz": "O 0.00 0.00 0.00; H 0.44 1.19 -0.17; Zn 1.23 -0.19 -1.53; Zn 0.73 0.25 1.95; In -2.07 1.05 0.25; In -0.75 -2.20 0.26; O -1.26 0.65 2.16; O -0.13 -1.10 -2.71; O 1.31 -2.72 0.72; Zn 1.71 2.64 0.16; O 1.90 1.74 2.02; O 2.93 -1.05 -1.12; O -2.97 0.27 -1.51", "imaginary_wavenumber_cm⁻¹": 1389}, "end": {"hydrogen_is": "a hydroxyl", "hydrogen": [{"nearest_O_Å": 0.969, "next_O_Å": 2.48, "between_those_O_Å": 2.99, "nearest_O's_metals": "Zn at 2.05 Å (4 O), Zn at 2.13 Å (5 O), In at 2.35 Å (5 O)", "Bader_charge_e": 0.54}], "trapped_electrons": {"of_the_highest_filled_level": "In with 4 O has 19% (and gains 0.71 e), Zn with 3 O has 8% (and gains 0.18 e), Zn with 4 O has 7% (and gains 0.11 e)", "closest_of_those_metals": "In–Zn at 2.98 Å, against 3.27 in the perfect film"}}, "end_over_the_start_eV": {"r²SCAN": 0.13, "HSE06": 0.1, "DD-PBE0": 0.11, "HISS": 0.4, "HSE06, relaxed": 0.09}, "barrier_eV": {"r²SCAN": 1.55, "HSE06": 1.73, "DD-PBE0": 1.78, "HISS": 2.21, "HSE06, relaxed": 1.71}, "barrier's_range_across_methods": {"eV": 0.65, "percent_of_their_mean": 36}, "zero-point_change_eV": -0.13, "rates": {"100 °C": {"prefactor_THz": 16000.0, "log10_of_the_rate_per_second": {"DD-PBE0": -7.9}, "H's_rate_over_D's": 5.9}, "250 °C": {"prefactor_THz": 2800.0, "log10_of_the_rate_per_second": {"DD-PBE0": -1.7}, "H's_rate_over_D's": 2.5}, "400 °C": {"prefactor_THz": 1600.0, "log10_of_the_rate_per_second": {"DD-PBE0": 1.9}, "H's_rate_over_D's": 1.9}}, "notes": ["At the saddle, in r²SCAN, HSE06, HISS and relaxed HSE06, the highest filled level lies over the conduction edge or within 0.3 eV of it, so in a larger cell the band may take its electrons.", "At the end, in r²SCAN, the highest filled level lies over the conduction edge or within 0.3 eV of it, so in a larger cell the band may take its electrons.", "Its prefactor is unusually large, as the modes are much softer at the saddle. The harmonic rate may be too high."]}]}], "note_on_the_runs": "A run of rough relaxations has up to four, with the time of all and the steps of the longest.", "run_times": ["rough r²SCAN relaxations of a search, in our DFT code, 10 runs (157 atoms): 72 to 418 s each on 8 vCPUs (AMD EPYC).", "rough r²SCAN bands, with their saddles and descents, in our DFT code, 86 runs (157 atoms): 112 to 1,508 s each on 8 vCPUs (AMD EPYC, Intel Xeon).", "rough r²SCAN relaxations of a search, in our DFT code, 8 runs (157 atoms): 380 to 1,064 s each on 4 vCPUs (AMD EPYC, AMD EPYC 9755, Intel Xeon).", "r²SCAN saddle search and single point, in our DFT code, 6 runs (157 atoms): 190 to 936 s each on 8 vCPUs (AMD EPYC, Intel Xeon).", "single points in HSE06, DD-PBE0, HISS, with the search for lower states, in our DFT code, 7 runs (157 atoms): 38 to 57 s each on one H100.", "HSE06 saddle search and single point, in our DFT code, 3 runs (157 atoms): 28 to 36 s each on one H100.", "r²SCAN relaxation and single point, in our DFT code, 5 runs (157 atoms): 169 to 503 s each on 8 vCPUs (AMD EPYC, Intel Xeon).", "HSE06 relaxation and single point, in our DFT code, 4 runs (157 atoms): 22 to 27 s each on one H100.", "the whole cell's rough r²SCAN force constants, by finite differences, in our DFT code, 6 runs (157 atoms): 146 to 194 s each on one H100.", "single points in HSE06, DD-PBE0, HISS, with the search for lower states, in our DFT code, 3 runs (157 atoms): 1,125 to 7,005 s each on 16 vCPUs (AMD EPYC, Intel Xeon).", "HSE06 saddle search and single point, in our DFT code, 2 runs (157 atoms): 781 to 1,128 s each on 16 vCPUs (Intel Xeon).", "the whole cell's rough r²SCAN force constants, by finite differences, in our DFT code, 3 runs (157 atoms): 8,613 to 20,020 s each on 4 vCPUs (AMD EPYC, Intel Xeon).", "HSE06 relaxation and single point, in our DFT code (157 atoms): 728 s on 16 vCPUs (Intel Xeon).", "single points in r²SCAN, HSE06, DD-PBE0, HISS, with the search for lower states, in our DFT code, 3 runs (157 atoms): 37 to 38 s each on one H100."]}